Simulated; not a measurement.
{"formula": "C10H8N4", "space_group": "P-1", "property": "orbital make-up of the electronic states", "method": {"name": "r²SCAN+rVV10, with Löwdin's projections of the states", "program": "our DFT code", "known_error": "In our tests on 61 crystals, our DFT code and VASP agreed within 0.05 eV on a centre and 1 point on a share nine times in ten, but another choice of orbitals often changes a share by 10 to 60% of itself, and typically moves a centre by 0.1 eV, or by 0.3 for an early metal's d and 0.7 for a metal's p."}, "notes": ["Our DFT code projects the states on free atoms' orbitals, made orthogonal by Löwdin's method, and our own script averages over energy, so counts and shares are approximate.", "A shell's centre is the mean energy of the middle 80% of its filled states, over all its element's atoms, and its marks are the means around their 10% and 90% points. Its count includes its share of the bonds, so a formally empty shell has one too.", "What a shell has below the lowest energy that is counted, as in the 2s bands of N, O and F, is left out, so its count can be short.", "Energies are from the valence-band top, and states are counted down to −12 eV. A shell may have gaps between its marks, so its centre is a mean and needn't be a level. Weight in a distant band can pull a mark far out, and the centre too.", "The shares of the highest filled and the lowest empty state are means over any states that are degenerate with them. Those within 0.3 eV can differ, since a flatter band nearby can outweigh that state.", "The rest of the states lies in shells that aren't named, such as most elements' outer s, or in no orbital, as between the atoms."], "caution": "The crystal's structure or ground state is in some doubt; see the notes after the results.", "structure": {"cell": {"a": 3.652, "b": 5.743, "c": 10.215, "alpha": 89.51, "beta": 96.39, "gamma": 97.5}, "sites": [["C", "2i", 0.0164, 0.3602, 0.1998], ["C", "2i", 0.039, 0.6052, 0.6697], ["C", "2i", 0.0789, 0.8646, 0.8534], ["C", "2i", 0.2419, 0.0427, 0.7767], ["C", "2i", 0.2947, 0.9881, 0.649], ["H", "2i", 0.0425, 0.5652, 0.3778], ["H", "2i", 0.1328, 0.5022, 0.1401], ["H", "2i", 0.3289, 0.2168, 0.8176], ["H", "2i", 0.4246, 0.1208, 0.5862], ["N", "2i", -0.0101, 0.1044, 0.015], ["N", "2i", 0.1926, 0.7745, 0.5949]], "relaxed_in": "r²SCAN+rVV10", "starting_structure": "a measured one from the Crystallography Open Database"}, "values": {"filled_shells": {"C 2p": {"electrons_per_atom": 2.7, "centre_eV": -4.71, "lower_mark_eV": -9.3, "upper_mark_eV": -0.9}, "H 1s": {"electrons_per_atom": 0.7, "centre_eV": -5.62, "lower_mark_eV": -9.8, "upper_mark_eV": -2.7}, "N 2p": {"electrons_per_atom": 3.4, "centre_eV": -3.64, "lower_mark_eV": -8.9, "upper_mark_eV": -0.2}}, "shares_within_0.3_eV_of_the_valence_band_top_percent": {"N 2p": 64, "C 2p": 15, "H 1s": 2, "the rest": 18}, "shares_within_0.3_eV_of_the_conduction_band_bottom_percent": {"N 2p": 66, "C 2p": 31, "the rest": 3}, "shares_of_the_highest_filled_state_percent": {"N 2p": 64, "C 2p": 17, "H 1s": 3, "the rest": 16}, "shares_of_the_lowest_empty_state_percent": {"N 2p": 66, "C 2p": 30, "the rest": 3}}, "ground_state": {"method": "r²SCAN+rVV10", "program": "our DFT code", "energy_above_hull_meV_per_atom": 300, "magnetic_order": "none"}, "notes_on_the_results": {"notes": ["The remaining notes are on the crystal's structure and ground state.", "Its volume ends 6% smaller than in the measured structure from which it began. The calculation leaves out thermal and zero-point expansion.", "In our tests on crystals of molecules, so narrow a gap in r²SCAN+rVV10 was typically 25 to 40% narrower than HSE06's, which may itself be too narrow."]}, "run_times": {"this_property": ["Our DFT code, r²SCAN+rVV10 single point with density of states (22 atoms, 105 k-points, 960-point k-mesh for the density of states): 57 s on 16 vCPUs (Intel Xeon)."]}}